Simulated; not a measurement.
{"formula": "LuPtSb", "space_group": "F-43m", "property": "band gap", "method": {"name": "HSE06, without phonons or spin–orbit coupling, but for the values that name the coupling", "program": "dft", "known_error": "In our tests on nine compounds of Pd, Pt or Ir without moments, none an oxide, fluoride or chloride, HSE06 missed the measured gap by 0.3 eV on average, either way."}, "notes": ["The change that spin–orbit coupling makes to the gap is from HSE06 made self-consistent with it."], "caution": "Some of these results are doubtful; see the notes after them.", "structure": {"cell": {"a": 6.494}, "sites": [["Lu", "4a", 0, 0, 0], ["Pt", "4c", 0.25, 0.25, 0.25], ["Sb", "4b", 0.5, 0.5, 0.5]], "relaxed_in": "r²SCAN", "starting_structure": "a calculated one from the Materials Project"}, "values": {"band_gap_eV": 0.42, "gap_type": "direct", "valence_top_at": "Γ", "conduction_bottom_at": "Γ", "least_direct_gap_eV": 0.42, "band_gap_with_spin_orbit_eV": 0.21, "least_direct_gap_with_spin_orbit_eV": 0.21}, "ground_state": {"method": "r²SCAN", "program": "dft", "energy_above_hull_meV_per_atom": 0, "band_gap_eV": 0.13, "band_gap_with_spin_orbit_eV": 0.0, "magnetic_order": "none"}, "notes_on_the_results": {"notes": ["In so narrow a gap the coupling may have inverted the bands, which this calculation doesn't check."]}, "run_times": {"this_property": ["HSE06 single point (3 atoms, 6×6×6 k-mesh): 8 s on 16 vCPUs (AMD EPYC).", "HSE06 single point with band energies (3 atoms, 6×6×6 k-mesh, bands at 2 k-points): 16 s on 16 vCPUs (AMD EPYC).", "HSE06+SOC single point (3 atoms, 6×6×6 k-mesh): 48 s on 16 vCPUs (AMD EPYC).", "HSE06+SOC single point with band energies, 3 runs (3 atoms, 6×6×6 k-mesh, bands at 2 k-points): 1.8 to 1.9 min each on 16 vCPUs (AMD EPYC), summing to 5.5 min.", "Together these used 1.8 vCPU-hours."]}}